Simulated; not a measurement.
{"formula": "AgCu2VSe4", "space_group": "P-42m", "property": "relaxed structure and formation energy", "method": {"name": "r²SCAN", "program": "dft", "known_error": "On compounds other than oxides and halides in our tests, it missed measured formation enthalpies by 0.06 eV per atom and volumes by 1.6% on average. Its competing phases and elements may have used any of our builds. Put on one zero, their energies agreed within 0.13 meV per atom in nine of ten, but about one magnetic run in fifty ended in another state."}, "notes": ["A learned potential took the relaxation's first steps, and DFT finished it. No distortion of lower symmetry was looked for, except any that an order of spins or orbitals brings, so the crystal may be unstable against one.", "The hull is built from a list of measured and predicted phases of these elements, in the same method. Most of those were relaxed by a learned potential and then loosely by DFT, which in a few left the potential's cell as it was.", "In our tests the cohesive energies of 22 transition metals missed by 0.4 eV per atom on average, and a compound carries its elements' errors in proportion.", "Our list of phases has no other structure of this formula, so none was compared.", "r²SCAN puts Cu's and Ag's filled d levels too high, so such a compound's gap is typically 0.6 to 1.1 eV too narrow, and can close."], "values": {"formation_energy_eV_per_atom": -0.523, "energy_above_hull_meV_per_atom": 0, "cohesive_energy_eV_per_atom": 3.7, "band_gap_eV": 0.86, "gap_is_direct": false, "least_direct_gap_eV": 1.23, "density_g_per_cm3": 5.21, "volume_Å3_per_atom": 23.96, "magnetic_order": "none", "dimensions_of_bonding": 3, "is_polar": false, "nearest_neighbours_Å": {"V–Se": 2.36, "Cu–Se": 2.38, "Ag–Se": 2.61}, "neighbours": {"Ag": "4 Se at 2.61 Å and 2 V at 3.04 Å [AgSe₄ tetrahedron, angles 97 to 116°]", "Cu": "4 Se at 2.38 Å and 2 V at 2.81 Å [CuSe₄ tetrahedron, angles 107 to 113°]", "V": "4 Se at 2.36 Å, 4 Cu at 2.81 Å and 2 Ag at 3.04 Å [VSe₄ tetrahedron]", "Se": "1 V at 2.36 Å, 2 Cu at 2.38 Å and 1 Ag at 2.61 Å"}, "shortest_distances_of_other_pairs_Å": {"Cu–Cu": 3.97}, "lowest_mixture_of_other_formulas": [{"formula": "Cu3VSe4", "space_group": "P-43m", "share_of_atoms": 0.667, "formation_energy_eV_per_atom": -0.576, "structure_is_from": "the Materials Project"}, {"formula": "Ag2Se", "space_group": "P2_12_12_1", "share_of_atoms": 0.15, "formation_energy_eV_per_atom": -0.132, "structure_is_from": "the Materials Project"}, {"formula": "V5Se8", "space_group": "C2/m", "share_of_atoms": 0.108, "formation_energy_eV_per_atom": -0.98, "structure_is_from": "the Materials Project"}, {"formula": "AgSe2", "space_group": "Pnnm", "share_of_atoms": 0.075, "formation_energy_eV_per_atom": -0.088, "structure_is_by_analogy": true}], "energy_above_that_mixture_meV_per_atom": -6}, "structure": {"cell": {"a": 5.614, "c": 6.082}, "sites": [["Ag", "1a", 0, 0, 0], ["Cu", "2f", 0.5, 0, 0.5], ["V", "1c", 0, 0, 0.5], ["Se", "4n", 0.2466, 0.2466, 0.2834]], "relaxed_in": "r²SCAN", "before_relaxation": {"source": "a calculated one, made by putting other elements into a structure from the Materials Project or the Crystallography Open Database and relaxing it with the learned potential PET-OMat", "space_group": "P-42m", "cell": {"a": 5.683, "c": 6.116}, "sites": [["Ag", "1a", 0, 0, 0], ["Cu", "2f", 0.5, 0, 0.5], ["V", "1c", 0, 0, 0.5], ["Se", "4n", 0.2457, 0.2457, 0.2836]]}}, "notes_on_the_results": {"notes": ["Through its 4 Se, Ag shares edges with 2 V, and corners with 8 Cu. Through its 4 Se, Cu shares edges with 2 V, and corners with 4 Ag and 4 Cu (Cu–Se–Cu 113°). Through its 4 Se, V shares edges with 2 Ag and 4 Cu.", "The formation energy is relative to fcc Ag, fcc Cu, bcc V and trigonal Se.", "No moments survive from a start with parallel spins.", "The band gap is indirect, from A to Z. The least direct gap lies at R."]}, "run_times": {"relaxation_and_ground_state": ["r²SCAN single point, 2 runs (8 atoms): 15 s (192 k-points) and 21 s (48 k-points, spin-polarised) on 4 vCPUs (AMD EPYC).", "r²SCAN relaxation (8 atoms, 5×5×5 k-mesh, 5 steps): 25 s on 4 vCPUs (AMD EPYC).", "r²SCAN single point with band energies, 3 runs (8 atoms, 108 k-points): from 18 s (bands at 20 k-points) to 26 s (bands at 90 k-points) on 4 vCPUs (AMD EPYC), summing to 64 s.", "Together these used 8.3 vCPU-minutes."]}}